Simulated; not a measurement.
{"material": "amorphous Ga₅₂In₃₉Zn₉ oxide", "family": "amorphous oxide semiconductors", "design": {"base": "Ga", "second": "Zn", "second_percent": 9, "third": "In", "third_percent": 39, "fourth": null, "fourth_percent": 0}, "nominal_atomic_percent": {"Ga": 21.18, "In": 15.89, "O": 59.27, "Zn": 3.67}, "method": "One cell of this glass, which learned potentials quenched from the melt and DFT then relaxed. One cell's values scatter about the glass's. Springs kept the hot anions from pairing. So fast a quench leaves more disorder than a real glass has, and the composition may really crystallise or unmix. VASP then calculated the cells in r²SCAN+rVV10 at one k-point, without spin. A cell counts as relaxed if no force is over 0.15 eV/Å. A learned potential proposes how the ions follow a strain or a field, and directions in which it slides are pinned. That can leave one cell's modulus a fifth too high. The moduli are Voigt's averages, an upper bound. Neighbours are counted within 1.32 times the cation's usual distance to its three nearest anions, and their means are over the cations. The mean bond length averages each kind of bond's median. The formation energy is from the elements' crystals and molecules, whose runs had their own cutoff and k-meshes, with no correction. The electrons' responses are plain r²SCAN's. The spectrum is of independent electrons on a finer mesh, with the empty bands raised by HSE06's shift. Tauc's line is fitted where α is 30,000 to 200,000 per cm, and no gap is given where it ends well below the cells' lowest transitions. The index is at 633 nm, from ε∞ in a finite field, with that spectrum's dispersion.", "check_against_measurements": {"summary": "Against measurements on dense films and bulk glasses of oxides and oxynitrides, this method's mean error, and its root-mean-square error in a change, were: density 1% low and 5% (45 cases); Young's modulus 18% low and 21% (29 cases); index 1% high and 3% (34 cases); dielectric constant κ 3% low and 37% (76 cases); Tauc gap 13% low and 23% (31 cases, and 1 with no value). Over amorphous materials of all sorts, they were 1% high and 2% for 50 bond lengths, and 1% high and 13% for 53 coordination numbers. No formation energy or thermal conductivity was compared.", "properties": {"density": {"bar": "met", "least_change_taken_as_resolved": "12%"}, "Young's modulus": {"bar": "missed, with an error in a change of 21% (23% among films), against a bar of 11% and 64% for predicting no change", "least_change_taken_as_resolved": "26%"}, "refractive index": {"bar": "missed, with an error in a change of 4.1% among films, against a bar of 3.5% and 19% for predicting no change", "least_change_taken_as_resolved": "7%"}, "dielectric constant κ": {"bar": "missed, with an error in a change of 37% (45% among films), against a bar of 15% and 90% for predicting no change", "least_change_taken_as_resolved": "57%"}, "mean bond length": {"bar": "missed, with an error in a change of 2.7% among films, against a bar of 2% and 22% for predicting no change", "least_change_taken_as_resolved": "4%"}, "mean coordination number": {"bar": "missed, with an error in a change of 13% (15% among films), against a bar of 10% and 69% for predicting no change", "least_change_taken_as_resolved": "17%"}}}, "atoms_in_the_cell": {"Ga": 20, "In": 16, "O": 58, "Zn": 4}, "density_g_per_cm3": 6.028, "youngs_modulus_gpa": 106.045, "mean_coordination": 5.05, "mean_bond_length_angstrom": 2.025, "formation_energy_ev_per_atom": -1.871, "bulk_modulus_gpa": 105.774, "shear_modulus_gpa": 39.78, "failures": [], "structure_from_the_learned_potential": {"cubic_cell_side_angstrom": 10.701, "positions_angstrom": {"Ga": [[9.012, 2.253, 5.902], [6.594, 9.27, 8.848], [4.869, 0.05, 3.327], [8.255, 6.871, 4.649], [1.834, 4.979, 2.358], [4.567, 1.123, 8.886], [8.479, 4.009, 9.77], [5.633, 4.86, 4.791], [7.511, 5.025, 1.967], [0.759, 9.469, 6.614], [1.523, 10.299, 4.169], [6.561, 3.563, 7.694], [9.014, 1.178, 8.718], [6.978, 2.301, 3.613], [4.33, 1.87, 5.847], [8.27, 9.633, 6.42], [2.408, 7.41, 0.82], [9.815, 4.517, 4.204], [7.779, 8.109, 0.678], [4.564, 9.826, 6.738]], "In": [[8.686, 10.314, 3.468], [4.768, 3.495, 1.794], [0.017, 4.989, 7.176], [10.076, 2.572, 1.314], [5.747, 6.986, 6.836], [10.693, 9.127, 1.398], [5.441, 5.982, 9.975], [7.029, 1.106, 0.727], [2.314, 6.754, 4.823], [4.383, 9.608, 0.324], [10.463, 6.009, 0.047], [1.337, 0.101, 9.651], [2.642, 1.405, 1.537], [5.115, 7.112, 2.522], [2.687, 7.424, 8.19], [3.317, 4.453, 7.035]], "O": [[1.673, 9.222, 8.203], [4.785, 0.185, 5.183], [8.699, 1.125, 1.939], [9.845, 4.936, 8.995], [2.228, 9.295, 0.669], [4.894, 9.152, 2.405], [0.944, 1.549, 0.51], [3.918, 8.122, 6.527], [9.839, 8.753, 7.081], [6.709, 0.516, 3.34], [6.349, 6.786, 4.7], [8.429, 8.667, 4.813], [10.592, 3.223, 5.997], [1.793, 3.725, 8.254], [2.915, 0.368, 3.296], [5.672, 5.105, 2.893], [10.626, 3.095, 3.244], [2.703, 2.775, 5.73], [4.88, 2.861, 7.453], [3.662, 0.693, 7.323], [3.297, 0.786, 10.219], [4.128, 4.48, 0.106], [9.056, 7.467, 10.226], [4.811, 9.768, 8.88], [1.831, 6.518, 9.903], [6.791, 4.431, 9.31], [4.269, 7.453, 0.369], [6.707, 9.554, 0.095], [4.819, 1.281, 1.724], [0.108, 10.347, 3.046], [1.069, 0.379, 5.774], [8.231, 3.239, 4.551], [8.937, 4.547, 0.809], [3.936, 5.462, 5.282], [6.876, 3.161, 1.889], [0.068, 1.068, 8.208], [3.003, 6.517, 2.585], [6.439, 9.189, 6.826], [1.064, 5.205, 4.038], [8.148, 2.519, 7.547], [1.498, 8.626, 5.029], [8.148, 10.277, 8.371], [6.15, 1.556, 9.626], [1.019, 4.438, 0.805], [0.669, 7.158, 1.564], [6.538, 7.404, 8.793], [1.692, 6.153, 6.796], [4.247, 5.959, 8.21], [6.471, 4.945, 6.476], [8.671, 5.711, 3.215], [6.752, 6.564, 1.078], [9.43, 5.738, 5.632], [8.714, 8.722, 2.082], [2.823, 3.344, 2.606], [8.714, 0.507, 5.494], [5.433, 2.916, 4.561], [8.792, 2.227, 10.205], [10.238, 9.993, 10.301]], "Zn": [[9.639, 8.779, 8.962], [1.282, 2.0, 7.001], [2.332, 4.424, 9.991], [1.553, 3.067, 4.273]]}}, "structure_relaxed_by_dft": {"cubic_cell_side_angstrom": 10.679, "positions_angstrom": {"Ga": [[9.016, 2.264, 5.893], [6.566, 9.258, 8.805], [4.872, 0.027, 3.336], [8.254, 6.866, 4.644], [1.849, 4.967, 2.362], [4.521, 1.185, 8.828], [8.474, 3.989, 9.745], [5.647, 4.821, 4.786], [7.496, 5.019, 1.956], [0.754, 9.452, 6.598], [1.512, 10.282, 4.142], [6.548, 3.527, 7.714], [9.028, 1.156, 8.704], [7.019, 2.265, 3.57], [4.311, 1.856, 5.802], [8.242, 9.617, 6.403], [2.408, 7.406, 0.827], [9.804, 4.521, 4.193], [7.746, 8.106, 0.66], [4.492, 9.803, 6.763]], "In": [[8.67, 10.303, 3.463], [4.761, 3.471, 1.825], [0.021, 4.974, 7.162], [10.051, 2.559, 1.317], [5.73, 6.964, 6.813], [10.655, 9.119, 1.373], [5.421, 5.968, 9.969], [7.004, 1.139, 0.667], [2.326, 6.746, 4.829], [4.385, 9.62, 0.323], [10.449, 5.991, 0.061], [1.346, 0.095, 9.636], [2.635, 1.399, 1.533], [5.122, 7.094, 2.553], [2.684, 7.395, 8.203], [3.308, 4.442, 7.016]], "O": [[1.657, 9.187, 8.202], [4.742, 0.151, 5.199], [8.605, 1.193, 1.998], [9.838, 4.93, 8.98], [2.219, 9.302, 0.656], [4.88, 9.111, 2.406], [0.927, 1.527, 0.517], [3.878, 8.084, 6.513], [9.814, 8.711, 7.057], [6.694, 0.472, 3.443], [6.341, 6.778, 4.688], [8.432, 8.66, 4.793], [10.605, 3.223, 5.977], [1.812, 3.681, 8.249], [2.928, 0.361, 3.283], [5.671, 5.09, 2.888], [10.591, 3.08, 3.237], [2.711, 2.796, 5.695], [4.868, 2.821, 7.431], [3.536, 0.711, 7.304], [3.293, 0.827, 10.197], [4.119, 4.462, 0.135], [9.054, 7.458, 10.215], [4.778, 9.779, 8.827], [1.815, 6.491, 9.897], [6.773, 4.424, 9.318], [4.254, 7.47, 0.327], [6.674, 9.57, 0.08], [4.85, 1.223, 1.692], [0.105, 10.369, 3.001], [1.051, 0.388, 5.743], [8.209, 3.261, 4.55], [8.93, 4.54, 0.809], [3.953, 5.458, 5.274], [6.856, 3.154, 1.855], [0.098, 1.056, 8.183], [3.019, 6.509, 2.58], [6.406, 9.152, 6.795], [1.066, 5.201, 4.037], [8.168, 2.534, 7.553], [1.492, 8.61, 5.004], [8.121, 10.257, 8.337], [6.141, 1.585, 9.536], [1.019, 4.412, 0.817], [0.664, 7.157, 1.576], [6.52, 7.388, 8.785], [1.695, 6.132, 6.794], [4.247, 5.931, 8.198], [6.458, 4.916, 6.485], [8.663, 5.717, 3.198], [6.725, 6.563, 1.077], [9.411, 5.734, 5.637], [8.678, 8.728, 2.067], [2.821, 3.314, 2.608], [8.722, 0.514, 5.491], [5.424, 2.888, 4.509], [8.773, 2.199, 10.198], [10.185, 10.007, 10.264]], "Zn": [[9.628, 8.75, 8.934], [1.349, 1.967, 6.995], [2.325, 4.384, 9.984], [1.524, 3.046, 4.271]]}}, "run_times": ["melt and quench on the learned potential PET-MAD-S 1.6 (with VASP's single points, to correct its pressure), 6 runs (98 to 103 atoms): 2,576 to 6,398 s each on 16 vCPUs (AMD EPYC).", "r²SCAN+rVV10 relaxation in VASP, 6 runs (98 to 103 atoms): 2,924 to 5,604 s each on 16 vCPUs (AMD EPYC, Intel Xeon).", "r²SCAN response to a field in VASP, 4 runs (98 to 103 atoms): 1,318 to 3,299 s each on 16 vCPUs (AMD EPYC, Intel Xeon).", "r²SCAN+rVV10 force constants in VASP, 4 runs (98 to 103 atoms): 1,432 to 2,516 s each on 16 vCPUs (AMD EPYC, Intel Xeon).", "r²SCAN+rVV10 elastic constants in VASP, 6 runs (98 to 103 atoms): 2,714 to 7,552 s each on 16 vCPUs (AMD EPYC).", "HSE06 levels in VASP, 4 runs (98 to 103 atoms): 518 to 669 s each on 16 vCPUs (AMD EPYC).", "r²SCAN optical spectrum in VASP, 4 runs (98 to 103 atoms): 1,731 to 5,445 s each on 16 vCPUs (AMD EPYC)."]}